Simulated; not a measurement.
{"formula": "Fe3Al13", "space_group": "R3c", "property": "electric field gradients and quadrupole couplings", "method": {"name": "r²SCAN", "program": "dft", "known_error": "In our tests on 74 crystals, 83 quadrupole couplings of various elements lay typically 10% from the measured ones, and within 25% four times in five, though small ones can be far off."}, "notes": ["The gradients are for atoms at rest. Vzz is the tensor's principal value of largest size. A coupling is the size of eQVzz/h, for the isotope's tabulated quadrupole moment Q (Stone, IAEA, INDC(NDS)-0833, 2021). A site's number counts its element's sites in the structure's order.", "The remaining notes are on the crystal's structure and ground state.", "r²SCAN puts the magnetic metals Cr, Fe and Co too low in energy beside many of their compounds, so one that has been made can seem unstable, most of all where that element is among its competing phases."], "caution": "Some of these results are doubtful; see the notes after them.", "structure": {"cell": {"a": 14.385, "c": 7.644}, "sites": [["Fe", "18b", 0.001, 0.1736, 0], ["Al", "6a", 0, 0, 0.4895], ["Al", "18b", 0.0012, 0.3611, 0.497], ["Al", "18b", 0.0317, 0.1818, 0.3317], ["Al", "18b", 0.1668, 0.3348, 0.0833], ["Al", "18b", 0.1743, 0.0292, 0.6693]], "relaxed_in": "r²SCAN", "starting_structure": "a calculated one from the Open Quantum Materials Database"}, "values": {"sites": {"Fe": {"Vzz_1e21_V_per_m2": 3.07, "asymmetry": 0.07}, "Al1": {"Vzz_1e21_V_per_m2": 4.35, "asymmetry": 0.0, "Vzz_axis": "along c", "isotope": "27Al", "quadrupole_coupling_size_MHz": 15.4, "highest_NQR_line_MHz": 4.62}, "Al2": {"Vzz_1e21_V_per_m2": -2.88, "asymmetry": 0.16, "Vzz_axis": "at 18° to its shortest bond (to Fe)", "isotope": "27Al", "quadrupole_coupling_size_MHz": 10.2, "highest_NQR_line_MHz": 3.05}, "Al3": {"Vzz_1e21_V_per_m2": -3.2, "asymmetry": 0.61, "Vzz_axis": "at 14° to its shortest bond (to Fe)", "isotope": "27Al", "quadrupole_coupling_size_MHz": 11.3, "highest_NQR_line_MHz": 3.2}, "Al4": {"Vzz_1e21_V_per_m2": -4.63, "asymmetry": 0.34, "Vzz_axis": "towards a neighbouring Fe", "isotope": "27Al", "quadrupole_coupling_size_MHz": 16.4, "highest_NQR_line_MHz": 4.82}, "Al5": {"Vzz_1e21_V_per_m2": -3.27, "asymmetry": 0.45, "Vzz_axis": "at 16° to its shortest bond (to Fe)", "isotope": "27Al", "quadrupole_coupling_size_MHz": 11.6, "highest_NQR_line_MHz": 3.35}}}, "ground_state": {"method": "r²SCAN", "program": "dft", "energy_above_hull_meV_per_atom": 15, "magnetic_order": "none"}, "notes_on_the_results": {"notes": ["By Löwdin's projections, Al1's p orbital along the axis of Vzz holds 0.59 electrons, and the two across it 0.80 each on average; Al4's p orbital along the axis of Vzz holds 0.83 electrons, and the two across it 0.62 each on average; Al5's p orbital along the axis of Vzz holds 0.82 electrons, and the two across it 0.68 each on average. These counts move charge from anions to cations, so they compare only between sites with like neighbours, and to about 0.03 electron. In our tests such counts followed large changes of a gradient, but not always those of about 10%.", "At Fe, a coarser mesh of k-points may change the gradient by up to a quarter, or by 0.04 × 10²¹ V/m² where it is small."]}, "run_times": {"this_property": ["r²SCAN single point with electric field gradients, 2 runs (32 atoms): 11 s (135 k-points) and 20 s (256 k-points) on 16 vCPUs (AMD EPYC).", "r²SCAN single point (32 atoms, 252 k-points): 32 s on 16 vCPUs (AMD EPYC).", "Together these used 17 vCPU-minutes."]}}